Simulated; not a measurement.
{"formula": "Ge3Te2Se", "space_group": "P3m1", "property": "surface energy and band edges", "of": {"face": "(1 0 -1 0)", "terminations": ["GeSe, with GeTe at 1.18 Å beneath it as cut", "GeTe, with GeTe at 1.18 Å beneath it as cut"]}, "method": {"name": "r²SCAN+rVV10 on a slab, with HSE06 for the band edges that are marked so", "program": "dft", "known_error": "In our tests on ten faces, ionisation energies were on average 0.4 eV off in HSE06 and 0.8 in r²SCAN, and up to 1.1 and 1.7 too low (MgO), and seven faces' affinities 0.3 and 0.4 eV off on average, and up to 0.9 and 1.2; the surface energy is untested."}, "notes": ["The cut breaks 11.5 Ge–Te (2.80 to 3.21 Å) and 6.9 Ge–Se (2.67 to 3.11 Å) bonds per nm², for the two new faces together.", "The slab's two sides differ, so its energy and stress are their means, and any pair of numbers is in the order of the terminations.", "The slab is bare and stoichiometric. A learned potential (PET-OMat) chose its cut and starting positions, from which r²SCAN+rVV10 relaxed it, with its middle held. A reconstruction may have been missed.", "The remaining notes are on the crystal's structure and ground state.", "Without spin–orbit coupling, a narrow gap in r²SCAN+rVV10 of a compound of Sb, Te, Hg or Tl can be too wide as well as too narrow.", "With spin–orbit coupling a gap in r²SCAN+rVV10 is usually too narrow, so it needn't be nearer the real one than the gap without."], "caution": "The crystal's structure or ground state is in some doubt; see the notes after the results.", "structure": {"cell": {"a": 4.093, "c": 10.596}, "sites": [["Ge", "1a", 0, 0, 0], ["Ge", "1b", "1/3", "2/3", 0.309], ["Ge", "1c", "2/3", "1/3", 0.6558], ["Te", "1a", 0, 0, 0.4506], ["Te", "1b", "1/3", "2/3", 0.797], ["Se", "1c", "2/3", "1/3", 0.1179]], "relaxed_in": "r²SCAN+rVV10", "starting_structure": "a calculated one from the Open Quantum Materials Database", "slab": {"atoms": 36, "thickness_A": 21.3, "surface_cell": {"a": 4.09, "b": 10.6, "gamma": 90.0}}}, "values": {"mean_surface_energy_J_per_m2": 0.52, "ionisation_energy_eV": [4.77, 4.66], "electron_affinity_eV": [4.2, 4.09], "ionisation_energy_hse06_eV": [4.79, 4.71], "electron_affinity_hse06_eV": [4.05, 3.97], "mean_tensile_surface_stress_averaged_over_directions_N_per_m": 0.8, "outer_atoms_move_out_from_slab_middle_A": [{"Ge": -0.18, "Se": -0.23}, {"Ge": -0.45, "Te": 0.08}]}, "ground_state": {"method": "r²SCAN+rVV10", "program": "dft", "energy_above_hull_meV_per_atom": 45, "magnetic_order": "none"}, "notes_on_the_results": {"notes": ["The values leave out spin–orbit coupling, which takes the crystal's gap from 0.57 to 0.42 eV, and can move both band edges.", "Another cut of this face gives 0.5 J/m², as the mean of its two sides.", "Another cut of this face gives 0.52 J/m², as the mean of its two sides.", "The remaining notes are on the crystal's structure and ground state.", "Learned potentials relaxed some other structures of this formula and put them higher, and DFT didn't calculate them, so one may still be lower."]}, "run_times": {"this_property": ["The learned potential PET-OMat, first guess at the structure, which DFT may not use (6 atoms): 9 s on 4 vCPUs (AMD EPYC).", "The learned potential PET-OMat, screening and relaxations of candidate slabs, 6 runs (at most 128 atoms): from 28 s (1 face) to 2.9 min (13 faces) on 16 vCPUs, summing to 7.4 min.", "r²SCAN+rVV10 single point, 38 runs: from 12 s (12 atoms, 196 k-points, cell with vacuum) to 7.1 min (84 atoms, 35 k-points, cell with vacuum) on 16 vCPUs, summing to 71 min.", "r²SCAN+rVV10 single point, 8 runs: from 11 s (6 atoms, 196 k-points) to 57 s (12 atoms, 140 k-points) on 4 vCPUs (AMD EPYC), summing to 3.9 min.", "r²SCAN+rVV10 relaxation in a fixed cell, 6 runs (cell with vacuum): from 44 s (24 atoms, 18 k-points, 6 steps) to 2.7 min (72 atoms, 9 k-points, 7 steps) on 16 vCPUs (AMD EPYC), summing to 10 min.", "r²SCAN+rVV10 single point with band energies, 3 runs (cell with vacuum): from 78 s (36 atoms, 21 k-points, bands at 21 k-points) to 3.5 min (72 atoms, 12 k-points, bands at 14 k-points) on 16 vCPUs (AMD EPYC), summing to 8.0 min.", "r²SCAN+rVV10 single point with band energies (6 atoms, 144 k-points, bands at 1 k-point): 10 s on 4 vCPUs (AMD EPYC).", "HSE06 single point with band energies (6 atoms, 144 k-points, bands at 7 k-points): 41 s on 16 vCPUs (AMD EPYC).", "HSE06 single point (24 atoms, 8 k-points, cell with vacuum): 12 min on 16 vCPUs (AMD EPYC).", "HSE06 single point, 2 runs (48 atoms, 4 k-points, cell with vacuum): 2.1 to 2.2 min each on 16 vCPUs (AMD EPYC).", "Together these used 31 vCPU-hours.", "These runs were for 12 cuts of its faces together."]}}